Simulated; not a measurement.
{"formula": "BaPdGa", "space_group": "Pbcm", "property": "optical response and colour of a metal", "method": {"name": "r²SCAN", "program": "dft", "known_error": "In our tests on 21 metals, its reflectance near 633 nm missed the measured one by 4 percentage points in the median, but by 19 to 28 in copper, TiN and AuAl₂, and in an earlier test by 38 in VN."}, "notes": ["The spectrum is that of independent particles, without local fields or spin–orbit coupling. The free electrons' damping isn't calculated, but taken as 0.1 eV. The transitions between bands are smeared by 0.1 eV, and their lifetimes, which would smooth peaks and dips, are left out.", "A reflectance is a flat surface's at normal incidence, and the colour is that of its mirror reflection in daylight. They and ε are means over polarisations. The film is free-standing and has that mean ε, and the sunlight is AM1.5G. The sphere is far smaller than the wavelength, and a value for a range is a mean over photon energy.", "The lowest plasmon is taken as the first energy at which ε₁ rises through zero with an ε₂ under 2, or under 5 if that zero is sharp. The strongest peak of energy loss can lie far higher. Over 8 eV ε₁ often grazes zero, so the plasmon can be many eV wide, and another zero could have counted. Its energy hasn't been tested against measurement."], "caution": "The crystal's structure or ground state is in some doubt; see the notes after the results.", "values": {"unscreened_plasma_energy_of_free_electrons_eV": 2.92, "least_unscreened_plasma_energy_over_polarisations_eV": 1.55, "polarisation_of_plasmon_and_onset": "along b", "lowest_plasmon_eV": 10.26, "interband_onset_eV": null, "reflectance_percent": {"450 nm": 49, "550 nm": 58, "633 nm": 60, "650 nm": 60}, "permittivity_at_633_nm": {"ε1": -5.4, "ε2": 20}, "interband_ε2": {"0.5 eV": 41, "0.75 eV": 30, "1 eV": 26, "1.25 eV": 26, "1.5 eV": 26, "2 eV": 19, "3 eV": 9.7, "5 eV": 4.9}, "plasmonic_quality_−ε1/ε2_at_633_nm": 0.27, "colour_CIELAB": {"L*": 81, "a*": -1, "b*": 8, "C*": 8}, "sunlight_absorbed_by_an_opaque_piece_percent": 44, "daylight_through_a_10_nm_film_percent": 29, "width_of_hyperbolic_range_eV": 0.0, "absorption_of_a_small_sphere_in_water_um2_per_um3": {"400 to 700 nm": 21, "700 to 1350 nm": 4.5}, "mean_interband_ε2_from_800_to_2500_nm": 29}, "structure": {"cell": {"a": 6.358, "b": 7.953, "c": 5.884}, "sites": [["Ba", "4d", 0.1476, 0.0826, 0.25], ["Pd", "4d", 0.3791, 0.4787, 0.25], ["Ga", "4c", 0.5872, 0.25, 0]], "relaxed_in": "r²SCAN", "starting_structure": "a guess, made by putting other elements into a structure that a learned potential had relaxed, and scaling its cell"}, "ground_state": {"method": "r²SCAN", "program": "dft", "energy_above_hull_meV_per_atom": 83, "magnetic_order": "none"}, "notes_on_the_results": {"notes": ["The free electrons' plasma energy is 2.92 eV (1.5 along a, 3.6 along b and 3.2 along c). The plasmon is given for light polarised along b, where the crystal conducts best. That polarisation's ε₁ first rises through zero at 1.55 eV, but with an ε₂ of 27 that is too damped to count as a plasmon. The lowest zero that is sharp, or has little loss, is the plasmon at 10.26 eV.", "For light polarised along b, the ε₂ of the transitions between bands is already over 1 at 0.3 eV, the lowest energy that is looked at, so no onset is given. A clear window, in which it stays under 1 just above the plasmon, is looked for only where the plasmon lies under 5 eV.", "At 633 nm, by axis, ε is 7.0 + 18i along a, −12 + 24i along b and −12 + 18i along c. Depending on the polarisation, it reflects 47% along a, 67% along b and 67% along c, a contrast of 20 points.", "The absorption of a small sphere of it in water has no strong, clear peak between 0.5 and 5 eV, but rises to 96 μm² per μm³ by 5 eV. The sphere's plasmon needs ε₁ near −3.5 and a small ε₂.", "From 0.3 eV, the lowest energy that is looked at, to 2.49 eV, ε₁ is negative for one polarisation and positive for another, and that is the widest of several such stretches. But to count as hyperbolic it has to be larger in size than ε₂ in both, and no such range is 0.05 eV wide. Within that stretch it comes nearest at 1.79 eV, where ε is 7.8 + 19i along a, −4.8 + 29i along b and −10 + 24i along c.", "The remaining notes are on the crystal's structure and ground state.", "The crystal lies 83 meV per atom above another structure of this formula, one from Alexandria in space group P2_13."]}, "run_times": {"this_property": ["r²SCAN single point with independent-particle optics (12 atoms, 200 k-points, 100-point k-mesh for the optics, 206 bands, k·p interpolation between the k-points): 2.4 min on 4 vCPUs (Intel Xeon)."]}}